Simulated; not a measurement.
{"step": "SiFI* → SiI* + F*", "face": "hexagonal MoSi₂(10-11)", "about": "Part of a network of reactions for the thermal atomic layer deposition of MoSi2 on itself. The slab was cut from the crystal at rev-vdW-DF2's lattice (a = 4.612, c = 6.600 Å), and is 6.8 Å thick, with its lowest 45% of atoms held and Si outermost. In rev-vdW-DF2 it had the lowest surface energy, by only 0.7%, of 24 endings of 6 low-index faces that aren't polar, each in its smallest cell, at chemical potentials midway between those of the film's equilibria with its two neighbouring solids. In rev-vdW-DF2's tests of this slab with Cl, CO and an adatom, a finer k-mesh than the energies' moved an energy of adsorption by up to 0.02 eV (1.5%), a wider cell (where the site was the same) by 0.02 eV (1.3%), and more held layers by 0.03 eV (2.0%), where the percentages are of those energies' mean size. The solid MoSi2 of a cycle's reactions is the usual form, against which this one's static energy is +0.028 eV an atom in rev-vdW-DF2. The film is taken to be this form of the crystal, though it may grow in another, or be amorphous.", "method": "Plane-wave PAW DFT in our DFT code. rev-vdW-DF2 made the structures and vibrations, from starts that learned potentials proposed, and r²SCAN+rVV10, optB88-vdW and RPBE are single points on those structures. optB88-vdW is close kin to rev-vdW-DF2, so their agreement shows little, and RPBE has no dispersion, so it binds large fragments too weakly. A star marks what is adsorbed. Each fragment is alone in its cell on a clean face, where a film that grows is crowded and rough. Energies are electronic, with no zero-point energy unless they say so. The slab is Mo18Si42, with its lowest 27 atoms held, in a cell of 1.07 nm² by 22.5 Å, with a dipole correction. Its k-mesh is 2×2 shifted for structures and 3×3 for energies, which are extrapolated from a Gaussian smearing of 0.2 eV. Each energy had a search for lower electronic states. rev-vdW-DF2's also tested for a magnet, and the other methods have spin only where it found one. Wavenumbers are with the slab held still, so by the reduced mass the stretch of a bond to one of its atoms is too low, by up to about half where that atom is much the lighter. Reactants and products are each at their lowest found, and apart, from runs that aren't among those timed here. Atoms count as bonded within 1.22 times the sum of their covalent radii plus 0.1 Å, and hollows of different stacking aren't told apart.", "search": "The learned potential PET-MAD began 18 scans and 40 guesses with the bonds half made, and refined the lowest, which it also tried at 24 other places. Another learned potential climbed from 32 copies of the lowest tops. DFT tried 3 of the lowest paths, and a lower one may exist. Moves between sites and conformers are taken to be faster than the step. One calculator jumped between all these structures, which is the likely cause of any warning on its trajectory's energy.", "known_errors": ["Against 15 barriers of small molecules on Ru, Rh, Ir and NiAl, derived from measurements (three are those of functionals that match molecular beams, one of them RPBE), the mean absolute error was 0.41 eV (46% of the mean size) in rev-vdW-DF2, 0.50 (55%) in r²SCAN+rVV10, 0.35 (39%) in optB88-vdW and 0.16 (18%) in RPBE. On average rev-vdW-DF2 put the 7 from the gas 0.56 eV (77%) too low, the 5 splittings on the surface 0.29 eV (31%) too low and the 3 recombinations 0.28 eV (22%) too high. In rev-vdW-DF2, 29 differences between them of over 0.2 eV (0.87 on average) were 58% off, and 86% had the right sign. So rev-vdW-DF2 missed our pass mark (0.2 eV and 25%, with differences under 50% off and 85% right in sign). RPBE met it. Trends between faces are barely tested. No measured case had a halogen, a precursor or a large ligand, or was on Mo or a silicide.", "A random 162 steps were searched again on PET-MAD alone, about three times as hard and from another seed. In rev-vdW-DF2 its top was over 0.1 eV lower (about 14% of a typical barrier) in 24, and that much higher in 11. Only 10 of the lower ones were converged saddles that lead to the products, and those were at most 0.5 eV lower.", "As a test of the program alone, VASP made r²SCAN+rVV10 single points on the same structures for 1099 steps of smaller fragments without spin. Its barriers differed from our DFT code's by a mean 0.004 eV (0.6% of their mean size), and by at most 0.03."], "outcome": "The top is a saddle that was converged on DFT's forces, with a negative curvature along its mode. DFT relaxations from its two sides gave the structures before and after it. Those could stop at 0.05 eV/Å, so either may be a shelf and no true minimum.", "top_above_the_reactants_eV": {"rev-vdW-DF2": 0.49, "r²SCAN+rVV10": 0.54, "optB88-vdW": 0.57, "RPBE": 0.41, "range": "0.16 eV, 32% of their mean size (0.08 eV without RPBE)"}, "reaction_energy_eV": {"rev-vdW-DF2": -0.08, "r²SCAN+rVV10": -0.12, "optB88-vdW": -0.02, "RPBE": -0.26, "range": "0.24 eV, 200% of their mean size (0.10 eV without RPBE)", "signs": "too near zero to tell"}, "rates": {"about": "By transition-state theory, at kT/h over the highest in free energy of the top and the two sides, with no tunnelling, diffusion or count of equivalent paths. Where two fragments meet, a constant is per site, and is to be multiplied by both coverages. The adsorbate's atoms vibrate harmonically on a rigid slab, with imaginary modes and those under 50 cm⁻¹ raised to that, which understates the entropy of what is loosely bound.", "°C": [200, 300, 400], "forward": {"rev-vdW-DF2_zero_point_change_to_the_top_eV": -0.02, "rev-vdW-DF2_prefactor_over_the_top_at_300_°C_per_s": "1.7e+12", "log10_rate_constant_per_s": {"rev-vdW-DF2": [7.2, 8.1, 8.7], "r²SCAN+rVV10": [6.6, 7.6, 8.3], "optB88-vdW": [6.3, 7.4, 8.1], "RPBE": [8.0, 8.8, 9.3], "range": [1.7, 1.4, 1.2], "range_without_RPBE": [0.9, 0.7, 0.6]}}, "backward": {"rev-vdW-DF2_zero_point_change_to_the_top_eV": -0.01, "rev-vdW-DF2_prefactor_over_the_top_at_300_°C_per_s": "1.8e+12", "log10_rate_constant_per_s": {"rev-vdW-DF2": [6.3, 7.3, 8.1], "r²SCAN+rVV10": [5.3, 6.5, 7.4], "optB88-vdW": [6.0, 7.1, 7.9], "RPBE": [5.2, 6.4, 7.3], "range": [1.1, 0.9, 0.8], "range_without_RPBE": [1.0, 0.8, 0.7]}}}, "in_rev-vdW-DF2": {"apart": {"SiFI*": "Si to 1 Mo and 1 Si; I to 1 Si", "F*": "F to 1 Si", "SiI*": "Si to 2 Mo and 3 Si"}, "along_the_path": {"before": {"eV_against_the_top_on_the_structures_mesh": -0.37, "parting_F1–Si2_Å": 1.62, "bonded": "Si to 2 Mo and 3 Si; I to 1 Si"}, "top": {"eV_against_the_top_on_the_structures_mesh": 0.0, "parting_F1–Si2_Å": 1.87, "bonded": "F to 1 Si; Si to 2 Mo and 2 Si"}, "after": {"eV_against_the_top_on_the_structures_mesh": -0.59, "parting_F1–Si2_Å": 3.22, "bonded": "F to 1 Si; Si to 2 Mo and 3 Si"}}, "at_the_top": {"bonds_to_the_slab_Å": {"F1–Si(s)": [1.97], "Si2–Mo(s)": [2.53, 2.55], "Si2–Si(s)": [2.56, 2.85]}, "own_bonds_Å": {"F1–Si2": 1.87, "Si2–I3": 2.5}, "bader_charge_e": -0.5, "bader_charges_e": {"F1": -0.89, "Si2": 0.8, "I3": -0.41}, "work_function_eV": {"clean": 5.07, "with_it": 5.07}, "d_band_centre_of_the_bonded_atoms_when_clean_eV": -0.19, "largest_move_of_a_slab_atom_Å": 0.17, "wavenumbers_cm-1": "76i 30 69 122 177 189 231 402 440", "structure_Å": "F1 0.00 0.00 1.31; Si2 -1.48 -0.87 0.58; I3 -2.10 -1.96 2.74; Si(s) 0.46 0.32 -0.58; Mo(s) -0.60 -1.96 -1.55; Mo(s) -2.03 0.86 -1.18; Si(s) -4.24 -0.49 -0.01"}}, "notes_on_the_results": {"doubts": ["SiFI* moves an atom of the slab by 0.87 Å, so it doesn't simply lie on the face as that was cut."]}, "run_times": ["a search for a fragment's poses with the learned potential PET-MAD (63 atoms): 534 s on 16 vCPUs (Intel Xeon).", "a search for a step's saddles with the learned potential PET-MAD (63 atoms): 477 s on 16 vCPUs (AMD EPYC).", "rev-vdW-DF2 search for a saddle and its ends in our DFT code, with the learned potential PET-MAD choosing the steps, 2 runs (63 atoms): 562 to 663 s each on 16 vCPUs (Intel Xeon).", "rev-vdW-DF2 relaxation of a slab in our DFT code (60 atoms): 35 s on 16 vCPUs (Intel Xeon).", "rev-vdW-DF2 single point on a slab in our DFT code, with a search for lower electronic states, 3 runs (60 to 63 atoms): 17 to 202 s each on 16 vCPUs (AMD EPYC).", "r²SCAN+rVV10 single point on a slab in our DFT code, with a search for lower electronic states, 2 runs (60 to 63 atoms): 61 to 256 s each on 16 vCPUs (AMD EPYC, Intel Xeon).", "optB88-vdW single point on a slab in our DFT code, with a search for lower electronic states, 2 runs (60 to 63 atoms): 24 to 101 s each on 16 vCPUs (AMD EPYC, Intel Xeon).", "RPBE single point on a slab in our DFT code, with a search for lower electronic states, 2 runs (60 to 63 atoms): 22 to 34 s each on 16 vCPUs (Intel Xeon).", "searches for saddles and their ends with a learned potential, and not DFT (63 atoms): 22 s on one shared H100.", "rev-vdW-DF2 force constants of an adsorbate by finite differences in our DFT code (63 atoms): 157 s on 16 vCPUs (AMD EPYC)."]}